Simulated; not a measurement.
{"formula": "CsNb4Br11", "space_group": "Pmma", "property": "point defect", "of": {"defect": "Br vacancy", "site": ["Br", "2f", 0.25, 0.5, 0.584]}, "method": {"name": "r²SCAN+rVV10 supercell at one k-point, searched from several starting structures in PBEsol, corrected for its size, and set against HSE06's band edges", "program": "VASP 6.6.1, with our DFT code for the band edges and the permittivity, and pydefect 0.10.1 for the correction", "known_error": "Seven anion vacancies' levels were 0.6 eV from measured ones on average; formation energies were 0.5 eV off for Schottky and Frenkel pairs, nearly all in halides, and a like calculation of neutral oxygen vacancies was 0.8 eV off."}, "notes": ["Br₂ is taken as no richer than at 1000 K and 1 bar, and all else is at 0 K."], "caution": "Some of these results are doubtful; see the notes after them.", "values": {"host_band_gap_eV": 1.09, "stable_charges": [1, 0], "further_charges_may_be_stable": true, "transition_levels": [{"charges": "+1/0", "above_valence_band_eV": null, "below_conduction_band_eV": null}], "formation_energy_with_fermi_level_at_valence_band_top_eV": {"+1": 1.08, "0": null}, "formation_energy_with_fermi_level_in_mid_gap_eV": 1.62, "growth_for_these_energies": {"favours_the_defect": "most", "chemical_potentials_from_elements_at_0_K_eV": {"Br": -1.56}, "in_equilibrium_with": ["elemental Nb", "solid Cs₃Nb₂Br₉ (structure by analogy)"]}, "opposite_growth": {"chemical_potentials_from_elements_at_0_K_eV": {"Br": -1.43}, "in_equilibrium_with": ["solid Nb₃Br₈ from the Materials Project", "solid Cs₃Nb₂Br₉ (structure by analogy)"], "adds_to_formation_energy_eV": 0.12}}, "structure": {"cell": {"a": 16.961, "b": 7.289, "c": 7.014}, "sites": [["Cs", "2e", 0.25, 0, 0.4954], ["Nb", "4g", 0, 0.2934, 0], ["Nb", "4j", 0.1388, 0.5, 0.8787], ["Br", "2f", 0.25, 0.5, 0.584], ["Br", "4i", 0.0849, 0, 0.1379], ["Br", "4j", 0.0873, 0.5, 0.2224], ["Br", "4k", 0.25, 0.2623, 0.0137], ["Br", "8l", 0.0778, 0.245, 0.6777]], "relaxed_in": "r²SCAN+rVV10", "starting_structure": "a measured one from the Crystallography Open Database"}, "ground_state": {"method": "r²SCAN+rVV10", "program": "our DFT code", "energy_above_hull_meV_per_atom": 0, "magnetic_order": "none"}, "notes_on_the_results": {"notes": ["Charges from +3 to −1 were calculated, in a supercell of 64 atoms whose images lie 10.1 Å apart. There, at one mean-value k-point, away from Γ, VASP relaxed twelve defect structures with PBEsol, and then, with r²SCAN+rVV10, the best at each charge that the defect held. A relaxation stops, often at its first step in the second functional, once it is predicted to gain under 4 meV more in the first or 8 meV in the second, and that gain is counted. One that runs out of steps may have up to 50 meV left. The size correction (after Kumagai and Oba) uses a static permittivity of 6.5 to 9.9 by axis, from our DFT code's perturbation theory with r²SCAN. That functional gives this crystal a direct gap of only 0.51 eV, so the permittivity is a rough one, from a coarse k-mesh that avoids the points of high symmetry. Of three sites it is on the one that is lowest at a charge of +1, by 0.16 and 0.68 eV in PBEsol. Its other charges were started only there, and on another site its levels may differ. Of the five sites that Br has, only three were calculated.", "Aligned by the mean electrostatic potential, HSE06's valence-band top lies 0.35 eV below r²SCAN+rVV10's, and its conduction-band bottom 0.29 eV above r²SCAN+rVV10's, whose gap is 0.46 eV with the supercell's settings. Unless it is said below, a deep level stays put while those edges move, so its depth changes by that edge's shift.", "The level (+1/0) isn't settled: at a charge of 0, no state was found that holds its electron, but with a calculated band mass of 2.2 free-electron masses that would be bound too tightly for a hydrogen-like model. It isn't known whether the defect can turn negative.", "At a charge of +1, its 2 nearest Nb (at first 2.80 Å away) move about 0.15 Å outwards.", "These further numbers aren't settled. A state at a charge of 0 isn't counted, since some of the charge is in a band. If it is counted, then by r²SCAN+rVV10's own states, at +1, 0 and −1, (+1/0) lies 0.19 eV below the conduction-band bottom. A carrier in a wide orbital is counted from its band edge there, and moves with it from r²SCAN to HSE06. The energy of so spread an electron depends on the cell. At its one k-point, the perfect crystal's lowest empty level lies 0.11 eV above the conduction-band bottom.", "A separate search, for the crystal's doping limits, found this defect lower, with a formation energy at the valence-band top of 2.60 eV at a charge of −1, though perhaps on another site. So a stable charge or a level may be missing or wrong here.", "These numbers aren't settled, and are only for information. With the Fermi level at the valence-band top, the formation energy came out at 1.92 eV or less at a charge of 0. A bound isn't a run's energy, but that of the next charge with a weakly bound carrier added.", "The remaining notes are on the crystal's structure and ground state.", "In r²SCAN+rVV10, a gap as narrow as this crystal's is often half the real one, or less."]}, "run_times": {"this_property": ["Our DFT code, r²SCAN single point (32 atoms, 12 k-points): 16 s on 4 vCPUs (AMD EPYC).", "Our DFT code, r²SCAN single point (32 atoms, 60 k-points): 17 s on 16 vCPUs (AMD EPYC).", "Our DFT code, r²SCAN single point with band energies, 3 runs (32 atoms): from 9 s (24 k-points, bands at 4 k-points) to 27 s (36 k-points, bands at 39 k-points) on 16 vCPUs (AMD EPYC), summing to 58 s.", "Our DFT code, HSE06 single point with band energies (32 atoms, 12 k-points, bands at 2 k-points): 3.6 min on 32 vCPUs (AMD EPYC).", "Our DFT code, r²SCAN DFPT permittivity and Born charges with their ground state (32 atoms, 12 k-points): 12 min on 16 vCPUs (Intel Xeon).", "Our DFT code, r²SCAN DFPT Γ-point phonons with their ground state (32 atoms, 12 k-points): 86 min on 16 vCPUs (AMD EPYC).", "pydefect, finite-size charge corrections, 12 runs: 1 to 3 s each on 4 vCPUs (AMD EPYC), summing to 24 s.", "Its runs, timed or not, include those on the perfect crystal, and any on an element, but not those behind its hull of competing phases."]}}